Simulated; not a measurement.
{"formula": "Rb2LiDyBr6", "space_group": "Fm-3m", "property": "Seebeck coefficient against doping and temperature", "of": {"carriers": "electrons"}, "method": {"name": "Boltzmann equation at a constant relaxation time, on r²SCAN's bands with spin–orbit coupling and without rVV10", "program": "VASP 6.6.1 and BoltzTraP2 26.3.1", "known_error": "In our only tests with gaps over 1 eV in r²SCAN, on three oxides and TiCoSb, whose gaps reach 2.2 eV, it fell short of all 14 measured coefficients, typically by a third."}, "notes": ["The bands are VASP's, with its own PAW files, since our DFT code can't give spin–orbit coupling with the PAW files that we made to hold 4f in the core. So their gap without the coupling can differ from the ground state's.", "BoltzTraP2 interpolated the bands from 24 k-points that symmetry leaves distinct, and misses further points near the edges by about 2 meV.", "Each mass is that of one parabolic band with as many electrons and the same conductivity or Seebeck coefficient.", "While one sign of carrier conducts, the coefficient depends on how the relaxation time changes with energy, and not on its length. The second set of values has scattering in proportion to the density of states, which in doped crystals missed measurements by more, nearly always falling short, and sometimes had the wrong sign.", "Doping only moves the Fermi level in the static crystal's bands, which is crude at 10²¹ per cm³. Phonon drag and polarons are left out, and whether the crystal can be so doped or so heated isn't calculated.", "The remaining notes are on the crystal's structure and ground state.", "Dy is calculated as trivalent, with its 4f electrons held in the core, so their moment and levels are left out. Its PAW file is pslibrary's, regenerated with an added f projector that was set by agreement with VASP.", "The gap in r²SCAN+rVV10 is usually too narrow, but the 4f levels that are left out, above all Pr's and Tb's, can really lie inside a wide gap, and make the real one narrower still."], "caution": "Some of these results are doubtful; see the notes after them.", "structure": {"cell": {"a": 10.848}, "sites": [["Rb", "8c", 0.25, 0.25, 0.25], ["Li", "4a", 0, 0, 0], ["Dy", "4b", 0.5, 0.5, 0.5], ["Br", "24e", 0.246, 0, 0]], "relaxed_in": "r²SCAN+rVV10", "starting_structure": "a measured one from the Crystallography Open Database"}, "values": {"net_doping_per_cm3": [1e+18, 1e+19, 1e+20, 1e+21], "seebeck_coefficient_microvolt_per_K": {"300 K": [-614, -417, -231, -98], "600 K": [-726, -528, -333, -154], "900 K": [-774, -576, -378, -187]}, "seebeck_coefficient_with_scattering_by_density_of_states_microvolt_per_K": {"300 K": [-533, -336, -153, -31], "600 K": [-642, -444, -251, -87], "900 K": [-708, -510, -314, -135]}, "conductivity_over_relaxation_time_1e18_per_ohm_m_s": {"300 K": [0.017, 0.17, 1.7, 14], "600 K": [0.013, 0.13, 1.3, 11], "900 K": [0.011, 0.11, 1.0, 9.4]}, "fermi_level_above_the_conduction_band_bottom_eV": {"300 K": [-0.12, -0.06, 0.01, 0.11], "600 K": [-0.31, -0.19, -0.06, 0.08], "900 K": [-0.52, -0.34, -0.16, 0.04]}, "conductivity_mass_in_electron_masses": {"300 K": [1.6, 1.6, 1.7, 2.1], "600 K": [2.1, 2.1, 2.2, 2.5], "900 K": [2.7, 2.7, 2.7, 3.0]}, "seebeck_mass_in_electron_masses": {"300 K": [2.6, 2.6, 2.7, 3.5], "600 K": [3.0, 3.0, 3.1, 3.2], "900 K": [2.9, 2.9, 2.9, 2.9]}, "highest_power_factor_over_relaxation_time_1e10_W_per_m_K2_s": {"300 K": 13, "600 K": 27, "900 K": 33}, "doping_at_that_power_factor_per_cm3": {"300 K": 1e+21, "600 K": 9e+20, "900 K": 1e+21}, "seebeck_coefficient_at_that_power_factor_microvolt_per_K": {"300 K": -98, "600 K": -165, "900 K": -187}, "with_a_coefficient_of_at_least_100_microvolt_per_K": {"highest_power_factor_over_relaxation_time_1e10_W_per_m_K2_s": {"300 K": 13}, "doping_at_that_power_factor_per_cm3": {"300 K": 9e+20}, "seebeck_coefficient_at_that_power_factor_microvolt_per_K": {"300 K": -101}}, "gap_of_these_bands_eV": 4.54}, "ground_state": {"method": "r²SCAN+rVV10", "program": "our DFT code", "energy_above_hull_meV_per_atom": 11, "magnetic_order_without_4f_moments": "none"}, "notes_on_the_results": {"notes": ["The bands have a gap of 4.54 eV, against a gap of 4.70 eV without spin–orbit coupling. The 4f electrons of Dy are held in the core. That leaves out their moments, which would scatter the carriers, and their levels, which may lie in the gap and trap them.", "Within 0.3 eV of their bottom, the conduction bands have minima at Γ (one valley, shared by 2 bands) and at Γ (one valley, 0.16 eV higher).", "The highest power factor is sought among the dopings of 10¹⁷ to 10²¹ per cm³ that give the coefficient the carriers' own sign, and leave the Fermi level within 0.5 eV of the gap. At 300 and 900 K it is still rising at one of those limits. At 300 K its coefficient is under 100 μV/K in size, so the carriers' own conduction of heat would leave a poor thermoelectric.", "The remaining notes are on the crystal's structure and ground state.", "The crystal's relaxation began in space group I4/mmm with 10 atoms in the primitive cell, and ended within 0.03 Å of the higher symmetry of space group Fm-3m."]}, "run_times": {"this_property": ["VASP, r²SCAN single point, 2 runs (10 atoms): 2.1 min (16 k-points, light settings) and 2.9 min (4×4×4 k-mesh) on 4 vCPUs.", "VASP, r²SCAN single point with band energies (10 atoms, 3×3×3 k-mesh, bands at 22 k-points): 2.2 min on 16 vCPUs (Intel Xeon).", "VASP, r²SCAN+SOC single point with band energies, 2 runs (10 atoms, 3×3×3 k-mesh): 15 min (bands at 10 k-points) and 24 min (bands at 38 k-points) on 16 vCPUs (AMD EPYC).", "BoltzTraP2, band interpolation and Boltzmann transport (10 atoms, 13 bands, 24 irreducible k-points): 4 s on 4 vCPUs (AMD EPYC).", "BoltzTraP2, band interpolation and search for valleys (10 atoms, 13 bands, 24 irreducible k-points): 2 s on 4 vCPUs (AMD EPYC).", "Together these used 11 vCPU-hours."]}}